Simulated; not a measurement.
{"formula": "TaAgAu", "space_group": "P4/nmm", "property": "surface energy and work function", "of": {"face": "(1 0 1)", "termination": "TaAg, with 2 Au at 0.93 Å beneath it as cut"}, "method": {"name": "r²SCAN on a slab", "program": "dft", "known_error": "In our r²SCAN tests, work functions were 0.2 eV too low on average and up to 0.7 (37 faces of 16 crystals), and five elements' mean surface energies within 21% of measurement; compounds' are untested."}, "notes": ["The surface stress is rough: in our test on one face of a metal, it went from 0.8 to 1.9 N/m with the mesh and the thickness.", "The cut breaks 10.7 Ag–Ag (2.86 to 2.91 Å), 10.7 Ag–Au (2.95 Å), 10.7 Ta–Au (2.90 Å), 10.7 Ta–Ta (2.86 to 3.00 Å) and 5.3 Au–Au (2.86 Å) bonds per nm², for the two new faces together.", "The slab is bare and stoichiometric. A learned potential (PET-OMat) chose its cut and starting positions, from which r²SCAN relaxed it. A reconstruction may have been missed, and no other thickness was tried.", "The values leave out spin–orbit coupling."], "structure": {"origin_choice": 2, "cell": {"a": 2.862, "c": 12.776}, "sites": [["Ta", "2c", 0.25, 0.25, 0.0869], ["Ag", "2c", 0.25, 0.25, 0.4179], ["Au", "2c", 0.25, 0.25, 0.7503]], "relaxed_in": "r²SCAN", "starting_structure": "a calculated one from the Alexandria database", "slab": {"atoms": 30, "thickness_A": 14.0, "surface_cell": {"a": 2.86, "b": 13.09, "gamma": 90.0}}}, "values": {"surface_energy_J_per_m2": 1.71, "work_function_eV": 4.26, "tensile_surface_stress_averaged_over_directions_N_per_m": 1.7, "outer_atoms_move_out_from_slab_middle_A": {"Ag": -0.04, "Ta": -0.32}}, "ground_state": {"method": "r²SCAN", "program": "dft", "energy_above_hull_meV_per_atom": 26, "magnetic_order": "none"}, "notes_on_the_results": {"notes": ["Another cut of this face gives 1.68 J/m²."]}, "run_times": {"this_property": ["The learned potential PET-OMat, first guess at the structure, which DFT may not use (6 atoms): 6 s on 4 vCPUs (AMD EPYC).", "The learned potential PET-OMat, screening and relaxations of candidate slabs, 3 runs (at most 112 atoms): from 45 s (1 face) to 3.1 min (14 faces) on 16 vCPUs (AMD EPYC), summing to 4.7 min.", "r²SCAN relaxation in a fixed cell (6 atoms, 169 k-points, cell with vacuum, 4 steps): 6 s on 4 vCPUs (AMD EPYC).", "r²SCAN relaxation in a fixed cell, 4 runs (cell with vacuum): from 33 s (30 atoms, 39 k-points, 4 steps) to 2.5 min (60 atoms, 26 k-points, 6 steps) on 16 vCPUs, summing to 4.8 min.", "r²SCAN single point, 4 runs (6 atoms): from 13 s (361 k-points, cell with vacuum) to 52 s (2,280 k-points) on 4 vCPUs (AMD EPYC), summing to 1.9 min.", "r²SCAN single point, 5 runs: from 34 s (12 atoms, 1,311 k-points) to 2.9 min (60 atoms, 57 k-points, cell with vacuum) on 16 vCPUs (AMD EPYC), summing to 5.9 min.", "Together these used 4.3 vCPU-hours.", "These runs were for 5 cuts of its faces together."]}}